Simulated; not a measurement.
{"formula": "MnRh6Cu", "space_group": "P4/mmm", "property": "magnetic moments under pressure", "method": {"name": "r²SCAN, from cells of slightly less and more volume with the shape and atoms relaxed, at 0 K", "program": "dft", "known_error": "In our tests of r²SCAN on three strongly magnetic metals, the net moment's fall with pressure was within 12% of the measured one in two of them, but three times too small in YFe₂, and in 29 crystals whose d ln m/d ln V was 1 or more, another meta-GGA found no magnetic order in half, and typically differed by a factor of two in the rest."}, "notes": ["The remaining notes are on the crystal's structure and ground state.", "r²SCAN can give a metal moments that are too large, or that the real one lacks, and can choose the wrong order."], "structure": {"cell": {"a": 3.784, "c": 7.538}, "sites": [["Mn", "1a", 0, 0, 0], ["Rh", "1c", 0.5, 0.5, 0], ["Rh", "1d", 0.5, 0.5, 0.5], ["Rh", "4i", 0, 0.5, 0.2509], ["Cu", "1b", 0, 0, 0.5]], "relaxed_in": "r²SCAN", "starting_structure": "a calculated one from the Alexandria database"}, "values": {"log_moment_slope_with_log_volume": 0.87, "hydrostatic_bulk_modulus_GPa": 230}, "ground_state": {"method": "r²SCAN", "program": "dft", "energy_above_hull_meV_per_atom": 61, "magnetic_order": "antiferromagnetic"}, "notes_on_the_results": {"notes": ["With 2% less and more volume (steps of 0.02 in ln V), and the shape and atoms relaxed, in the same magnetic order, the pressure changes by +4.83 and −4.36 GPa, which is a bulk modulus of 230 GPa. Each 1% of volume changes a by 0.33% and c by 0.33%.", "The integral of the spin density's size, which is 0.55 μB per atom, changes by −1.81% when squeezed and by +1.66% when stretched, so d ln m/d ln V is 0.87."]}, "run_times": {"this_property": ["r²SCAN relaxation in a fixed cell, 5 runs (16 atoms, 392 k-points, spin-polarised): from 37 s (3 steps) to 55 s (1 step) on 16 vCPUs (Intel Xeon), summing to 3.9 min."]}}